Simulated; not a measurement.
{"molecule": "AlH(SMe)", "what": "The cross section and rate for the ionisation of hydrido(methanethiolato)aluminium by electrons, with its polarisability, in the gas", "formula": "CH4AlS", "ligands": {"SMe": "methanethiolato"}, "about": "Each species is calculated as one molecule in vacuum, in its lowest form found. Molecules are chosen to fill series, and some have never been made.", "series": ["The ions of MH(SMe), in the gas", "The ions of Al(SMe)X, in the gas", "The ions of AlHX, in the gas"], "method": {"structure": "The lowest form found of the neutral, a doublet, from starts that the learned potential OrbMol-v2 proposed. It was relaxed in ωB97X-D3(BJ), in PySCF.", "cross_section": "The binary-encounter-Bethe (BEB) model of Kim and Rudd (Phys. Rev. A 50, 3954), a formula with no fitted constant, on the binding and kinetic energies of Hartree–Fock orbitals from PySCF 2.15.1. Those are in def2-TZVP. The level with the largest share (96%) of the orbital that ωB97X-D3(BJ)'s ion lacks is moved to ωB97M-V's vertical ionisation energy, as is any that lies above that, and the others keep Hartree–Fock's energies, which are often too deep. The rates depend strongly on those levels, so they're rougher than the peak. It's the total over all the ions that a collision gives, but leaves out excitation followed by autoionisation. Orbitals of like energies are listed together. Atoms beyond Ne have that basis uncontracted, and SBKJC core potentials, after Huo and Kim (Chem. Phys. Lett. 319, 576). Ionisation from those cores is left out.", "on_G₀W₀'s_levels": "The same sum, on ωB97X-D3(BJ)'s orbitals in that basis, with their binding energies from PySCF's G₀W₀ (density-fitted, by analytic continuation), and with no level moved. Each estimates a band of the photoelectron spectrum, without spin–orbit coupling, though beyond about 20 eV a real band often breaks up into satellites. Levels that DFT puts deeper than 40 eV only keep DFT's energies, and are marked so. A level's make-up is Löwdin's, in the free atoms' orbitals. Each spin has levels of its own, which only roughly stand for the ion's multiplets.", "dipole_and_polarisability": "ωB97M-V without its VV10 term, in PySCF, with all electrons in x2c-TZVPPall and diffuse functions. The polarisability is the electronic part alone, from the dipole in small static fields."}, "checks_against_measurements": ["On 13 measured peak cross sections of main-group molecules (etchants, CO2 and halides of Si, Ga, Ge and Sn), BEB on Hartree–Fock's levels is off by a mean of 1.54 Å² (20.6%), and it misses the limits that were set beforehand (20% in values, 50% in their differences, and 85% of those with the right sign). Its mean signed error is -9.8%, and its largest is 3.71 Å². Its differences between related molecules are 38% off, and 10 of the 11 that are clearly not zero have the right sign. On those 13, BEB on G₀W₀'s levels is off by 22.7%, and misses the limits too. On 7 more (alcohols, oxides of nitrogen and C2H2), which are too few to judge, the two are off by 12.5% and 20.6%, or 16.1% and 19.5% with a rough value for SiMe4.", "The rates, and the cross sections away from the peak, aren't checked.", "On 240 measured photoelectron bands up to 20 eV, of 50 small closed-shell molecules with no metal (matched in order), G₀W₀ is off by a mean of 0.24 eV (1.6%) and at most 1.0 eV, which passes the limit of 3% that was set beforehand. On 58 measured first bands of closed shells, many with heavy atoms, G₀W₀ is off by a mean of 0.15 eV (1.3%) and at most 0.5 eV, which passes the limit of 3% that was set beforehand. Radicals' aren't checked.", "On 16 measured polarisabilities (of hydrides, halides, three metallocenes and OsO4), ωB97M-V is off by a mean of 0.31 Å³ (3.6%), which passes the limit of 6% that was set beforehand, as do its trends. It had no case like this one, so this counts as unchecked."], "vertical_ionisation_energy_eV": {"ωB97M-V": 7.59, "PBE0-D3(BJ)": 7.76, "r²SCAN-D4": 7.8, "B2GP-PLYP-D3(BJ)": 7.66, "CCSD(T)": 7.67}, "Hartree–Fock_orbitals_[binding_eV,kinetic_eV,electrons]": [[8.3, 11.2, 1, "moved to the ionisation energy"], [9.8, 18.5, 2], [10.8, 18.3, 1], [11.3, 18.0, 1], [12.5, 18.2, 1], [13.0, 21.1, 1], [14.2, 18.1, 1], [14.8, 15.9, 1], [16.1, 24.8, 3], [16.4, 22.2, 1], [23.0, 21.8, 2], [27.9, 24.0, 2], [306.4, 436.0, 2]], "BEB_cross_section_Å²": {"8 eV": 0.0918, "10 eV": 0.581, "12 eV": 1.47, "15 eV": 3.04, "20 eV": 5.64, "30 eV": 8.72, "50 eV": 10.6, "70 eV": 10.6, "100 eV": 9.79, "200 eV": 7.23, "500 eV": 4.02, "1000 eV": 2.38}, "its_peak": {"eV": 58, "Å²": 10.7}, "BEB_rate_coefficient_for_Maxwellian_electrons_m³_per_s": {"kT = 2 eV": {"value": 7.9e-16, "with_the_methods'_highest_and_lowest_ionisation_energies": [7.2e-16, 7.9e-16]}, "kT = 3 eV": {"value": 4.6e-15, "with_the_methods'_highest_and_lowest_ionisation_energies": [4.3e-15, 4.6e-15]}, "kT = 5 eV": {"value": 2.3e-14, "with_the_methods'_highest_and_lowest_ionisation_energies": [2.2e-14, 2.3e-14]}, "kT = 10 eV": {"value": 9.4e-14, "with_the_methods'_highest_and_lowest_ionisation_energies": [9.3e-14, 9.4e-14]}}, "on_G₀W₀'s_levels": {"G₀W₀_levels_[binding_eV,kinetic_eV,electrons,make-up]": [[8.0, 11.4, 1, "47% Al 3p, 27% Al 3s"], [9.5, 18.9, 2, "84% S 3p"], [10.4, 18.6, 1, "59% S 3p, 21% H 1s"], [10.9, 18.5, 1, "53% S 3p, 24% H 1s"], [12.1, 18.8, 1, "30% S 3p, 27% H 1s"], [12.4, 20.9, 1, "35% S 3p, 22% C 2p"], [13.6, 18.6, 1, "25% H 1s, 24% S 3p"], [14.0, 17.6, 1, "32% H 1s, 25% Al 3s"], [15.2, 24.7, 3, "55% C 2p, 31% H 1s"], [15.3, 21.4, 1, "46% C 2p, 26% H 1s"], [20.3, 23.3, 2, "38% S 3s"], [24.2, 23.6, 2, "34% C 2s, 32% S 3s"], [280.3, 435.5, 2, "99% C 1s", "DFT's"]], "BEB_cross_section_Å²": {"10 eV": 0.487, "12 eV": 1.45, "15 eV": 3.17, "20 eV": 6.01, "30 eV": 9.38, "50 eV": 11.3, "70 eV": 11.3, "100 eV": 10.4, "200 eV": 7.66, "500 eV": 4.24, "1000 eV": 2.51}, "its_peak": {"eV": 58, "Å²": 11.4}, "BEB_rate_coefficient_for_Maxwellian_electrons_m³_per_s": {"kT = 2 eV": 7.3e-16, "kT = 3 eV": 4.5e-15, "kT = 5 eV": 2.4e-14, "kT = 10 eV": 1e-13}, "agreement": "Its first level, at 8.02 eV, is 6% above ωB97M-V's vertical ionisation energy. Its peak is 7% above that on Hartree–Fock's levels, and its rate at kT = 3 eV is within 1% of theirs."}, "in_ωB97M-V": {"dipole_moment_D": 1.92, "mean_polarisability_Å³": 11.2}, "atoms_in_ωB97X-D3(BJ)_Å": "Al 0.000 0.000 0.000; H -1.062 0.530 1.067; C 2.506 -1.809 -0.631; S 1.472 -1.382 0.808; H 3.010 -0.928 -1.026; H 3.257 -2.520 -0.288; H 1.912 -2.275 -1.415", "run_times": ["ωB97X-D3(BJ) relaxations of a neutral species, with its vibrations, and its single points in four functionals and with spin–orbit coupling, and its ions at that structure, its Hartree–Fock orbitals and its dipole in small fields, in PySCF (7 atoms): 237 s on 4 vCPUs (AMD EPYC).", "ωB97X-D3(BJ) single points of a neutral and its cation, with the neutral's Hartree–Fock orbitals and G0W0 levels, in PySCF (7 atoms): 35 s on 4 vCPUs (Intel Xeon)."]}